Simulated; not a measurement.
{"formula": "BaCu2SnS4", "space_group": "P3_121", "property": "point defect", "of": {"defect": "N on S's site", "site": ["S", "6c", 0.1124, 0.7653, 0.502]}, "method": {"name": "r²SCAN supercell at one k-point, searched from several starting structures in PBEsol, corrected for its size, and set against HSE06's band edges", "program": "VASP 6.6.1, with our DFT code for the band edges and the permittivity, and pydefect 0.10.1 for the correction", "known_error": "Twenty-four acceptors' levels were 0.26 eV from measured ones on average, and mostly too deep; formation energies were 0.5 eV off for Schottky and Frenkel pairs, nearly all in halides, and a like calculation of neutral oxygen vacancies was 0.8 eV off."}, "notes": ["Charges from +1 to −1 were calculated, in a supercell of 72 atoms whose images lie 11.1 Å apart. There, at one mean-value k-point, away from Γ, VASP relaxed nine defect structures with PBEsol, and then, with r²SCAN, the best at each charge that the defect held. A relaxation stops, often at its first step in the second functional, once it is predicted to gain under 4 meV more in the first or 8 meV in the second, and that gain is counted. One that runs out of steps may have up to 50 meV left. The size correction (after Kumagai and Oba) uses a static permittivity of 11.2 to 11.8 by axis. Of two sites it is on the one that is lowest at a charge of −1, by 0.12 eV in PBEsol. Its other charges were started only there, and on another site its levels may differ.", "N₂ is taken as no richer than at 1000 K and 1 bar, and all else is at 0 K.", "The remaining notes are on the crystal's structure and ground state.", "r²SCAN puts Cu's and Ag's filled d levels too high, so such a compound's gap is typically 0.6 to 1.1 eV too narrow, and can close."], "caution": "Some of these results are doubtful; see the notes after them.", "values": {"host_band_gap_eV": 1.6, "stable_charges": [0, -1], "transition_levels": [{"charges": "0/-1", "above_valence_band_eV": 0.79, "below_conduction_band_eV": 0.82}], "formation_energy_with_fermi_level_at_valence_band_top_eV": {"+1": 3.94, "0": 3.0, "-1": 3.79}, "formation_energy_with_fermi_level_in_mid_gap_eV": 2.99, "growth_for_these_energies": {"favours_the_defect": "most", "chemical_potentials_from_elements_at_0_K_eV": {"N": -1.03, "S": -0.86}, "in_equilibrium_with": ["elemental Cu", "N₂ gas at 1000 K and 1 bar", "solid BaSnS₂ from the Materials Project"]}, "unpaired_electrons": {"0": 1, "-1": 0}}, "structure": {"cell": {"a": 6.389, "c": 15.718}, "sites": [["Ba", "3a", 0.4261, 0, "1/3"], ["Cu", "6c", 0.0635, 0.4321, 0.4214], ["Sn", "3b", 0.2945, 0, "5/6"], ["S", "6c", 0.0601, 0.5582, 0.0469], ["S", "6c", 0.1124, 0.7653, 0.502]], "relaxed_in": "r²SCAN", "starting_structure": "a calculated one from the Materials Project"}, "ground_state": {"method": "r²SCAN", "program": "our DFT code", "energy_above_hull_meV_per_atom": 0, "magnetic_order": "none"}, "notes_on_the_results": {"notes": ["Aligned by the mean electrostatic potential, HSE06's valence-band top lies 0.64 eV below r²SCAN's, and its conduction-band bottom 0.18 eV above r²SCAN's, whose gap is 0.77 eV with the supercell's settings. These values leave out spin–orbit coupling, which narrows the ground state's gap by 0.02 eV. Unless it is said below, a deep level stays put while those edges move, so its depth changes by that edge's shift.", "At a charge of −1, it has 2 Cu at 1.98 to 2.02 Å, 1 Sn at 2.03 Å and 2 Ba at 2.99 Å, where S had 2 Cu at 2.31 to 2.36 Å, 1 Sn at 2.43 Å and 2 Ba at 3.21 Å. At a charge of 0, with one unpaired electron and 64% of the atoms' spin on one N and two Cu, it has 2 Cu at 1.94 to 1.96 Å, 1 Sn at 2.07 Å and 2 Ba at 3.10 to 3.16 Å, where S had 2 Cu at 2.31 to 2.36 Å, 1 Sn at 2.43 Å and 2 Ba at 3.21 Å.", "The following capture's numbers are only for information, and aren't settled, since its level may in truth be shallow. At a charge of 0 the defect can capture an electron from the conduction-band bottom, which frees 0.82 eV. The atoms then move, by 2.9 amu^½ Å in mass-weighted distance, and give 0.20 eV to phonons, so the emission peaks at 0.62 eV. Of that relaxation, 0.07 eV is the correction for the cell's size, mostly for the ions' polarisation beyond it. The motion and its forces are only those within the cell. By the forces that set off that motion, the phonons' mean energy is 29 meV, and so the Huang–Rhys factor is 6.8. That makes the band 0.18 eV wide at half its height in the cold, and 0.25 eV at 300 K. The two states' parabolas cross 0.49 eV up, which is the classical barrier to capture without light. Any error in HSE06's gap passes into these energies.", "At a charge of +1, where it isn't stable, the last carriers may be the band's own, which only so small a cell holds near the defect. The depth of the level (0/−1) is nearly all the valence-band top's move to HSE06's and the size correction, so it may in truth be shallow. Only the nearest neighbours are listed, so longer bonds may be left out."]}, "run_times": {"this_property": ["Our DFT code, HSE06 single point with band energies (24 atoms, 36 k-points, bands at 1 k-point): 5.0 min on 16 vCPUs (AMD EPYC).", "Our DFT code, r²SCAN single point with band energies (24 atoms, 50 k-points, bands at 4 k-points): 34 s on 4 vCPUs (AMD EPYC).", "Our DFT code, r²SCAN DFPT Γ-point phonons, permittivity and Born charges with their ground state (24 atoms, 72 k-points, further k-points of its own for the field's response): 6.9 min on 16 vCPUs (Intel Xeon 6975P-C).", "pydefect, finite-size charge corrections, 17 runs: 2 to 4 s each on 4 vCPUs (AMD EPYC), summing to 54 s.", "Its runs, timed or not, include those on the perfect crystal, and any on an element, but not those behind its hull of competing phases."]}}